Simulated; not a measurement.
{"formula": "K2GeF6", "space_group": "P-3m1", "property": "point defect", "of": {"defect": "Cl on F's site"}, "method": {"name": "HSE06 supercell at one k-point, with the atoms held where r²SCAN left them after a search in PBEsol, and corrected for its size", "program": "VASP 6.6.1, with our DFT code for the band gap and the permittivities, and pydefect 0.10.1 for the correction"}, "notes": ["Charges from +2 to −4 were calculated, in a supercell of 54 atoms whose images lie 9.7 Å apart. There, at one mean-value k-point, away from Γ, VASP relaxed 24 defect structures with PBEsol, and then, with r²SCAN, the best at each charge that the defect held. A relaxation stops, often at its first step in the second functional, once it is predicted to gain under 4 meV more in the first or 8 meV in the second, and that gain is counted. One that runs out of steps may have up to 50 meV left. The size correction (after Kumagai and Oba) uses a static permittivity of 5.7 to 7.5 by axis.", "An electron that might trap itself beside it wasn't sought. Only the nearest neighbours are listed, so longer bonds may be left out.", "The remaining notes are on the crystal's structure and ground state.", "The gap of a halide in r²SCAN is typically 25 to 35% too narrow, by our tests."], "caution": "Some of these results are doubtful; see the notes after them.", "structure": {"cell": {"a": 5.61, "c": 4.614}, "sites": [["K", "2d", "1/3", "2/3", 0.2991], ["Ge", "1a", 0, 0, 0], ["F", "6i", 0.1539, 0.8461, 0.7805]], "relaxed_in": "r²SCAN", "starting_structure": "a measured one from the Crystallography Open Database"}, "values": {"host_band_gap_eV": 8.74, "stable_charges": null, "transition_levels": [{"charges": "+2/+1", "above_valence_band_eV": 1.32, "below_conduction_band_eV": 7.42}, {"charges": "+1/0", "above_valence_band_eV": 1.76, "below_conduction_band_eV": 6.99}, {"charges": "0/-2", "above_valence_band_eV": null, "below_conduction_band_eV": null}, {"charges": "-2/-4", "above_valence_band_eV": null, "below_conduction_band_eV": null}]}, "ground_state": {"method": "r²SCAN", "program": "our DFT code", "energy_above_hull_meV_per_atom": 0, "magnetic_order": "none"}, "notes_on_the_results": {"notes": ["VASP then ran HSE06 on seven of the defect's structures and on the perfect cell, with the atoms held. Those are the states that were stable in r²SCAN or might become so, and the hybrid hasn't tested any other charge. The valence-band top is the perfect cell's highest level, moved by r²SCAN's step from its k-point to the true top, and the gap of 8.7 eV is HSE06's by our DFT code.", "The study in r²SCAN has these doubts. At a charge of −2, but for the move of the conduction-band bottom to HSE06's, electrons are bound hardly more deeply than in the perfect crystal, if at all, and may lie on the host. So that charge isn't counted. Whether a charge more negative than 0 is stable isn't known, since that turns on an energy that this method can't give. The hybrid ran only on its structures, so a level beside a charge of −2 isn't settled here either.", "As the Fermi level rises through the gap, the defect's charge seems to go from +2 to +1, then 0, then −2, then −4. (+2/+1) lies 1.32 eV above the valence-band top and 7.42 eV below the conduction-band bottom. (+1/0) lies 1.76 eV above the valence-band top and 6.99 eV below the conduction-band bottom. (0/−2) isn't settled, and came out 7.49 eV above the valence-band top and 1.25 eV below the conduction-band bottom. It takes more than one electron at once (negative U), and there the charge −1 lies 0.64 eV higher. (−2/−4) isn't settled, and came out 8.19 eV above the valence-band top and 0.55 eV below the conduction-band bottom. It takes more than one electron at once, but there the charge −3 lies 0.01 eV higher, so near that a negative U isn't shown.", "Counting from the valence-band top, the study from r²SCAN's energies, in the same gap, has (+2/+1) at 1.08 eV; (+1/0) at 1.86 eV; (0/−2) at 7.52 eV; (−2/−3) at 8.17 eV; (−3/−4) at 8.24 eV. Not all of that study's levels are settled.", "At a charge of 0, it has 1 Ge at 2.20 Å and 4 K at 2.93 to 3.02 Å, where F had 1 Ge at 1.81 Å and 4 K at 2.82 to 2.96 Å. At a charge of +1, with one unpaired electron and 71% of the atoms' spin on one Cl, it has 5 F at 2.35 to 2.86 Å and 1 Ge at 2.40 Å, where F had 1 Ge at 1.81 Å and 4 F at 2.52 to 3.02 Å, and lies 0.4 Å off the site. At a charge of +2, it has 1 F at 1.72 Å, where F had 1 Ge at 1.81 Å (of which 1 Ge is now 2.46 Å away), and lies 0.6 Å off the site, and 2 F atoms have moved 0.7 to 1.0 Å towards the defect's site. At a charge of −2, it has 1 Ge at 2.23 Å and 4 K at 2.94 to 3.04 Å, where F had 1 Ge at 1.81 Å and 4 K at 2.82 to 2.96 Å, and lies 0.3 Å off the site. At a charge of −4, it has 1 Ge at 2.54 Å, 4 K at 2.80 to 2.99 Å and 4 F at 2.81 to 3.04 Å, where F had 1 Ge at 1.81 Å, 4 K at 2.82 to 2.96 Å and 2 F at 2.99 Å, and lies 0.5 Å off the site.", "At a charge of +2, HSE06 leaves a force of 0.9 eV/Å, net of any in the perfect cell, on an atom, so that state might gain up to some tenths of an eV by relaxing.", "In the study in r²SCAN, the last hole at a charge of +2 and +1 is bound hardly more deeply, if at all, than one that traps itself in the perfect crystal, which gains 1.75 eV with its self-interaction avoided. So it may belong or pass to the host, and those charges may not be stable. HSE06 often makes so wide a gap too narrow, by a few tenths of an eV or, in the widest, by over 2 eV, so levels may lie further from one edge or both than is given, and one just inside the true gap may be missed."], "on_the_method": {"known_error": "This sort of defect wasn't checked systematically, but donors' levels deeper than 0.1 eV were 0.3 eV from measured ones on average, and anion vacancies' 0.5 eV."}}, "run_times": {"this_property": ["Our DFT code, r²SCAN single point (9 atoms, 80 k-points): 5 s on 4 vCPUs (AMD EPYC).", "Our DFT code, HSE06 single point with band energies (9 atoms, 48 k-points, bands at 2 k-points): 18 s on 16 vCPUs (AMD EPYC).", "Our DFT code, r²SCAN single point with band energies (9 atoms, 175 k-points, bands at 4 k-points): 7 s on 4 vCPUs (AMD EPYC).", "Our DFT code, r²SCAN DFPT Γ-point phonons, permittivity and Born charges with their ground state (9 atoms, 80 k-points, further k-points of its own for the field's response): 13 s on 16 vCPUs (AMD EPYC).", "pydefect, finite-size charge corrections, 32 runs: 2 to 3 s each on 4 vCPUs, summing to 68 s.", "Its runs, timed or not, include those on the perfect crystal, and the semilocal search for the defect's structures."]}}